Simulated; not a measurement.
{"formula": "Cr3Si", "space_group": "Pm-3n", "property": "the elastic constants, and the bulk, shear and Young's moduli", "method": {"name": "small strains, starting from the crystal as relaxed in RPBE", "program": "our DFT code", "run_in": "RPBE", "as_run": ["Our DFT code strained the relaxed crystal, in RPBE."], "in_general": "The cell is strained slightly along each independent direction, its atoms are relaxed, and the elastic constants are read from the stresses, in the ground state's own method and magnetic order. The moduli are Hill's means for a dense polycrystal at 0 K. They say how a perfect crystal gives at first, and nothing of when it yields or breaks. Our DFT code, VASP or ABINIT gives the forces and stresses, and our own scripts fit the constants to them. Outside our DFT code they also relax the atoms, and they correct VASP's stress for its cutoff."}, "notes": ["Our DFT code strained the relaxed crystal, in RPBE."], "structure": {"cell": {"a": 4.541}, "sites": [["Cr", "6c", 0.25, 0, 0.5], ["Si", "2a", 0, 0, 0]], "relaxed_in": "RPBE", "starting_structure": "a measured one from the Crystallography Open Database"}, "values": {"bulk_modulus_in_GPa": 234, "shear_modulus_in_GPa": 149, "Young's_modulus_in_GPa": 369}, "notes_on_the_results": {"notes": ["Elastic constants in GPa (atoms relaxed under strains of about 2%): C₁₁ = 459, C₁₂ = 122, C₄₄ = 138.", "A polycrystal, by Hill's mean: bulk modulus 234 GPa, shear modulus 149 GPa, Young's modulus 369 GPa, Poisson's ratio 0.24."]}, "run_times": {"this_calculation": ["Our DFT code, RPBE relaxation in a fixed cell for the elastic constants, 2 runs (8 atoms, 15×15×15 k-mesh): 41 s (4 steps) and 63 s (5 steps) on 16 vCPUs (Intel Xeon)."]}}